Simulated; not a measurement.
{"formula": "Fe5B2", "space_group": "Cmmm", "property": "surface energy and work function", "of": {"face": "(0 1 0)", "terminations": ["Fe, with Fe at 1.41 Å and Fe at 2.83 Å beneath it as cut", "Fe, with B at 0.65 Å beneath it as cut"]}, "method": {"name": "r²SCAN on a slab", "program": "dft", "known_error": "In our r²SCAN tests on four faces of Fe and Ni, work functions were 0.25 to 1.0 eV too low, and Fe's mean surface energy matched measurement; other magnets' are untested."}, "notes": ["The slab was started in the crystal's magnetic order, and no other was tried at the face.", "The surface stress is rough: in our test on one face of a metal, it went from 0.8 to 1.9 N/m with the mesh and the thickness.", "The moments are sizes, for each element's outermost atoms, however deep those lie. Each is within a sphere whose radius is about 0.4 of its atom's shortest bond, so a change in that bond at the face changes the value by that alone.", "The cut breaks 60.2 Fe–Fe (2.55 to 2.95 Å) and 12.0 Fe–B (2.19 Å) bonds per nm², for the two new faces together.", "The slab's two sides differ, so its energy and stress are their means, and any pair of numbers is in the order of the terminations.", "The slab is bare and stoichiometric. A learned potential (PET-OMat) chose its cut and starting positions, from which r²SCAN relaxed it, with its middle held. A reconstruction may have been missed, and no other thickness was tried.", "The remaining notes are on the crystal's structure and ground state.", "r²SCAN puts the magnetic metals Cr, Fe and Co too low in energy beside many of their compounds, so one that has been made can seem unstable, most of all where that element is among its competing phases.", "r²SCAN can give a metal moments that are too large, or that the real one lacks, and can choose the wrong order."], "structure": {"cell": {"a": 2.9, "b": 16.402, "c": 2.862}, "sites": [["Fe", "2a", 0, 0, 0], ["Fe", "4i", 0, 0.1797, 0], ["Fe", "4j", 0, 0.4138, 0.5], ["B", "4j", 0, 0.2805, 0.5]], "relaxed_in": "r²SCAN", "starting_structure": "a calculated one from the Alexandria database", "slab": {"atoms": 14, "thickness_A": 16.4, "surface_cell": {"a": 2.86, "b": 2.9, "gamma": 90.0}}}, "values": {"mean_surface_energy_J_per_m2": 2.67, "work_function_eV": [3.73, 4.29], "mean_tensile_surface_stress_averaged_over_directions_N_per_m": 1.9, "outer_atoms_move_out_from_slab_middle_A": [{"Fe": -0.06}, {"Fe": -0.14}], "moment_within_spheres_of_topmost_atoms_μB": [{"Fe": 3.2}, {"Fe": 1.86}], "their_moment_within_spheres_in_the_crystal_μB": [{"Fe": 2.81}, {"Fe": 2.1}]}, "ground_state": {"method": "r²SCAN", "program": "dft", "energy_above_hull_meV_per_atom": 21, "magnetic_order": "ferromagnetic"}, "run_times": {"this_property": ["The learned potential PET-OMat, first guess at the structure, which DFT may not use (7 atoms): 8 s on 4 vCPUs (Intel Xeon).", "The learned potential PET-OMat, screening and relaxations of candidate slabs, 3 runs (at most 96 atoms): from 28 s (1 face) to 2.9 min (14 faces) on 16 vCPUs (AMD EPYC), summing to 4.1 min.", "r²SCAN relaxation in a fixed cell (42 atoms, 45 k-points, spin-polarised, cell with vacuum, 5 steps): 78 s on 16 vCPUs (AMD EPYC).", "r²SCAN relaxation in a fixed cell (14 atoms, 169 k-points, spin-polarised, cell with vacuum, 5 steps): 56 s on 4 vCPUs (Intel Xeon 6975P-C).", "r²SCAN single point (42 atoms, 98 k-points, spin-polarised, cell with vacuum): 3.2 min on 16 vCPUs (AMD EPYC).", "r²SCAN single point, 3 runs (spin-polarised): from 53 s (7 atoms, 2,888 k-points) to 2.6 min (7 atoms, 3,234 k-points) on 4 vCPUs, summing to 5.2 min.", "r²SCAN relaxation in a fixed cell, 2 runs (spin-polarised, cell with vacuum): 68 s (28 atoms, 65 k-points, 5 steps) and 3.5 min (56 atoms, 39 k-points, 6 steps) on 16 vCPUs.", "r²SCAN single point, 4 runs (spin-polarised): from 31 s (7 atoms, 3,059 k-points) to 3.1 min (56 atoms, 76 k-points, cell with vacuum) on 16 vCPUs (Intel Xeon), summing to 7.5 min.", "Together these used 5.9 vCPU-hours.", "These runs were for 4 cuts of its faces together."]}}